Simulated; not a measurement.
{"formula": "CdS", "space_group": "P6_3mc", "property": "the optical frequencies, with the atoms that move in each", "method": {"name": "lattice dynamics at Γ, starting from the crystal as relaxed in r²SCANh", "program": "our DFT code", "run_in": "r²SCANh", "as_run": ["Our DFT code calculated the vibrations at Γ by perturbation theory in r²SCANh, for the relaxed crystal."], "in_general": "The harmonic frequencies at the zone centre of the primitive cell are calculated in the ground state's own method and magnetic order, for a metal or an insulator. They leave out the longitudinal shift, anharmonicity and the rest of the zone, so they can't show that a crystal is stable. Against 15 or more crystals' measurements, r²SCAN's and HSE06's highest frequency was typically 2 or 3% off, more if soft. Our DFT code gives the force constants, or VASP the forces on displaced atoms, from which our own scripts take them. The scripts impose the crystal's symmetry and the acoustic sum rule, and find the modes."}, "notes": ["Our DFT code calculated the vibrations at Γ by perturbation theory in r²SCANh, for the relaxed crystal."], "values": {"lowest_optical_vibration_at_Γ_in_cm⁻¹": 43, "highest_vibration_at_Γ_without_the_longitudinal_shift_in_cm⁻¹": 300}, "structure": {"cell": {"a": 4.159, "c": 6.752}, "sites": [["Cd", "2b", "1/3", "2/3", 0], ["S", "2b", "1/3", "2/3", 0.3771]], "relaxed_in": "r²SCANh", "starting_structure": "a measured one from the Crystallography Open Database"}, "notes_on_the_results": {"notes": ["Optical vibrations at Γ in cm⁻¹, each with the element that has the largest share of its kinetic energy: 43 (×2, 83% Cd), 135 (98% Cd), 226 (78% S), 234 (×2, 78% S), 248 (×2, 83% S), 300 (98% S). In a polar crystal these are the transverse frequencies.", "Each element's frequency in cm⁻¹, if one of its atoms moved in every primitive cell, all in step, with the other atoms held, as a root mean square over sites and directions: Cd 115 and S 229. The root mean square of all the frequencies at Γ, with the three acoustic ones as zero, is 181 cm⁻¹."]}, "run_times": {"this_calculation": ["Our DFT code, r²SCANh DFPT Γ-point phonons with their ground state (4 atoms, 196 k-points): 69 s on 32 vCPUs (AMD EPYC)."]}}